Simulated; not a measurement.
{"formula": "Cs3RbW2S8", "space_group": "P-3m1", "property": "Bader charges", "method": {"name": "r²SCAN+rVV10, with Bader's analysis of the density", "program": "our DFT code", "known_error": "In our tests on over 100 crystals, our DFT code's and VASP's mean charges of an element differed by 0.01 e in the median, and by about 0.3 e at most, in perchlorates, where our DFT code's match a calculation with all the electrons."}, "notes": ["Sites are numbered by element in the order of the structure's list, and are given only where an element's atoms differ by 0.05 e or more.", "A Bader charge is not an oxidation state: in a salt it's usually smaller, and in an alloy it also counts how the atoms share the space.", "Our own script averages the atoms' charges, and gives any maximum of the density on a bond between two like atoms of a non-metal or metalloid to those atoms.", "The values leave out spin–orbit coupling.", "The remaining notes are on the crystal's structure and ground state.", "The gap in r²SCAN+rVV10 is typically 20 to 30% too narrow, by our tests."], "values": {"mean_charges_e": {"Cs": 0.85, "Rb": 0.81, "W": 1.86, "S": -0.89}, "charges_of_unlike_sites_e": {"S1": -0.78, "S2": -0.92}, "mean_basin_volumes_Å3": {"Cs": 40.8, "Rb": 26.0, "W": 15.3, "S": 37.6}}, "structure": {"cell": {"a": 7.425, "c": 10.076}, "sites": [["Cs", "1a", 0, 0, 0], ["Cs", "2d", "1/3", "2/3", 0.352], ["Rb", "1b", 0, 0, 0.5], ["W", "2d", "1/3", "2/3", 0.7938], ["S", "2d", "1/3", "2/3", 1.0086], ["S", "6i", 0.1732, 0.8268, 0.7179]], "relaxed_in": "r²SCAN+rVV10", "starting_structure": "a calculated one from the Alexandria database"}, "ground_state": {"method": "r²SCAN+rVV10", "program": "our DFT code", "energy_above_hull_meV_per_atom": 64, "magnetic_order": "none"}, "run_times": {"this_property": ["Our DFT code, r²SCAN+rVV10 single point with Bader charges (14 atoms, 100 k-points): 50 s on 4 vCPUs (Intel Xeon)."]}}